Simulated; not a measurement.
{"molecule": "Rh(CO)(PF3)", "what": "How carbonyl(trifluorophosphine)rhodium ionises, takes up an electron and breaks into ions, in the gas", "formula": "CF3OPRh", "ligands": {"CO": "carbonyl", "PF3": "trifluorophosphine"}, "about": "Each species is calculated as one molecule in vacuum, in its lowest form found. Molecules are chosen to fill series, and some have never been made.", "series": ["The ions of M(CO)(PF3), in the gas", "The ions of Rh(CO)L (L neutral), in the gas", "The ions of Rh(CO)₂₋ₙ(PF3)ₙ, in the gas", "Ions by the loss of CO from M(CO)(PF3), in the gas", "Ions by the loss of CO from Rh(CO)L (L neutral), in the gas", "Ions by the loss of PF3 from M(CO)(PF3), in the gas", "Ions by the loss of L from Rh(CO)L (L neutral), in the gas"], "method": {"program": "PySCF 2.15.1, with density fitting. Our own code converges most of its orbitals, by direct minimisation, moves the atoms, and does some of its sums in a faster order.", "structures": "Relaxed in ωB97X-D3(BJ) and def2-TZVP (def2-SVP on C and H past 12 atoms), with core potentials beyond Kr, and with diffuse s and p functions for an anion. Differences of its forces gave the harmonic vibrations. Hirshfeld's charges and spins rest on spherical, spin-restricted Hartree–Fock atoms in their ground configurations, with fractional fillings.", "search": "A neutral's shapes, conformers and spins were searched with the learned potential OrbMol-v2, and then with DFT. Each ion was relaxed in its likely spins, first in def2-SVP, from the neutral's structure, from forms that the potential proposed and, with up to 8 atoms, from stretched and bent ones. It's the lowest form that any start reached, even if its bonds changed. Other isomers weren't searched for, and may lie lower.", "energies": "Differences of single points on those structures, with all electrons and scalar relativity (X2C), in x2c-TZVPPall with diffuse s, p and d functions (on H, x2c-TZVPall with a diffuse s). Each electronic state is the lowest found in ωB97X-D3(BJ), and the other methods start from it. Open shells are unrestricted, and so is a singlet where that was found to lower it. The main method is ωB97M-V, whose VV10 term is added after convergence, and B2GP-PLYP is a double hybrid. Each species has the spin that is lowest in ωB97M-V, unless all three other functionals put another lower. PBE0, and r²SCAN more so, tend to spread a hole or an extra electron too widely, which makes such ions too stable. An anion counts only if it holds its electron, in ωB97M-V and at its own structure, since the energy of one that doesn't depends on the basis.", "CCSD(T)": "On BHandHLYP's determinant of the same state, in x2c-QZVPPall with diffuse s to f functions (on H, x2c-TZVPPall with diffuse s and p). The empty orbitals are cut to the natural ones with fillings over about 10⁻⁴, and MP2 adds the rest. The valence is correlated, with the outer core of groups 1 to 12 and the filled d shell of groups 13 and 14. It isn't extrapolated to a complete basis.", "shared_terms": "Every method's value includes the same spin–orbit shift, from two-component X2C with Boettger's screening, in a split-valence basis, with 30% exact and 70% non-collinear Slater exchange, whose spin part is scaled where a transition metal's spin would otherwise change. In tests that scaling itself lowered a state by up to 0.14 eV (2% of an ionisation energy), and which states had it isn't recorded. The shift can also miss much of a degenerate level's lowering, which matters most in small radicals of heavy metals. Adiabatic values and thresholds are for 0 K, with the same unscaled zero-point energies. Vertical ones have none. An affinity is positive where the anion lies below the neutral.", "neutrals_whose_search_was_refined_in_PBE0-D3(BJ)_in_dft": ["CO", "PF3"]}, "checks_against_measurements": ["On 24 measured vertical ionisation energies of transition metals' compounds (d⁰ and d¹⁰ halides and oxides, metallocenes and two carbonyls), ωB97M-V is off by a mean of 0.22 eV (2.3%), which passes the limit of 5% that was set beforehand, as do its trends. It had no case like this one, so this counts as unchecked.", "On 23 measured adiabatic ionisation energies of transition metals' compounds (small oxides, carbonyls, Cp compounds and three monofluorides), ωB97M-V is off by a mean of 0.22 eV (2.9%), which passes the limit of 5% that was set beforehand, as do its trends. It had no case like this one, so this counts as unchecked.", "On 36 measured adiabatic electron affinities of transition metals' compounds (mostly oxides and carbonyls, with only two halides), ωB97M-V is off by a mean of 0.20 eV (9.8%), which passes the limit of 12% that was set beforehand, as do its trends. It had no case like this one, so this counts as unchecked.", "On 14 measured vertical detachment energies (two thirds of them of metal halides' closed-shell anions), ωB97M-V is off by a mean of 0.13 eV (2.7%), but that is too few to judge. It gave no value for 1 more. Its mean signed error is -2.0%, and its largest is 0.22 eV. Its differences between related molecules are 17% off, and 5 of the 5 that are clearly not zero have the right sign. The other methods' mean errors are PBE0-D3(BJ) 11.1% on 14, r²SCAN-D4 15.0% on 14, B2GP-PLYP-D3(BJ) 5.4% on 14, CCSD(T) 1.2% on 14.", "On 16 measured thresholds of dissociative ionisation (of halomethanes, three hydrides and three carbonyls), ωB97M-V is off by a mean of 0.25 eV (2.1%), which passes the limit of 3% that was set beforehand, as do its trends. It had no case like this one, so this counts as unchecked.", "Vertical affinities and the other thresholds have no check of their own."], "check_of_the_search": "120 of these molecules, of up to 25 atoms, were drawn at random and calculated again from other starts, with twice the search. Of 63 main-group ones, 59 kept their ionisation energies and adiabatic affinity within 0.05 eV (about 0.5% of an ionisation energy), and in 1 a value changed by over 0.2 eV or only one search found the ion. Of 57 with a transition metal, 54 kept their ionisation energies and adiabatic affinity within 0.05 eV (about 0.5% of an ionisation energy), and in none a value changed by over 0.2 eV or only one search found the ion.", "check_in_a_second_code": "Psi4 1.11 repeated ωB97M-V's single points for 56 small molecules drawn at random, from its own first guess and with no search for the electronic state. Of 99 adiabatic ionisation energies and affinities, 88 agree within 0.02 eV (about 0.2% of an ionisation energy, or 1% of an affinity), and 9 differ by over 0.1 eV. In 8 of those Psi4's total energies are the higher, as they would be if it stopped in a higher state. The median difference is 0.3 meV. ", "doubts": ["Some of these results are doubtful; see the notes after them."], "ionisation": {"vertical_ionisation_energy": {"eV": {"ωB97M-V": 8.09, "PBE0-D3(BJ)": 8.22, "r²SCAN-D4": 8.25, "B2GP-PLYP-D3(BJ)": 8.47, "CCSD(T)": 8.24}, "agreement": "They agree on its sign, and span 0.38 eV (5% of ωB97M-V's).", "of_which_eV": {"spin–orbit": -0.01}}, "adiabatic_ionisation_energy": {"eV": {"ωB97M-V": 7.56, "PBE0-D3(BJ)": 7.65, "r²SCAN-D4": 7.69, "B2GP-PLYP-D3(BJ)": 7.73, "CCSD(T)": 7.59}, "agreement": "They agree on its sign, and span 0.17 eV (2% of ωB97M-V's).", "of_which_eV": {"zero-point": 0.05, "spin–orbit": 0.0}}, "the_ion's_relaxation_from_the_neutral's_structure_in_ωB97M-V_eV": -0.58, "the_orbital_that_is_emptied_in_ωB97M-V": {"percent_on": {"Rh 4d": 54, "P 3s": 11, "P 3p": 9, "C 2s": 7, "C 2p": 6, "F 2p": 5, "beyond the free atoms' filled and partly filled shells": 7}, "rms_radius_Å": 1.7, "note": "One of the two states is a broken-symmetry singlet, which can make this orbital too local.", "without_that_electron_it_is_a": "singlet"}}, "attachment": {"vertical_electron_affinity": {"eV": {"ωB97M-V": 1.49, "PBE0-D3(BJ)": 1.49, "r²SCAN-D4": 1.57, "B2GP-PLYP-D3(BJ)": 2.01, "CCSD(T)": 1.71}, "agreement": "They agree on its sign, and span 0.52 eV (35% of ωB97M-V's).", "of_which_eV": {"spin–orbit": 0.0}}, "adiabatic_electron_affinity": {"eV": {"ωB97M-V": 2.11, "PBE0-D3(BJ)": 2.21, "r²SCAN-D4": 2.36, "B2GP-PLYP-D3(BJ)": 2.67, "CCSD(T)": 2.4}, "agreement": "They agree on its sign, and span 0.56 eV (27% of ωB97M-V's).", "of_which_eV": {"zero-point": 0.02, "spin–orbit": 0.0}}, "anion's_vertical_detachment_energy": {"eV": {"ωB97M-V": 2.65, "PBE0-D3(BJ)": 2.78, "r²SCAN-D4": 2.92, "B2GP-PLYP-D3(BJ)": 3.3, "CCSD(T)": 3.06}, "agreement": "They agree on its sign, and span 0.65 eV (25% of ωB97M-V's).", "of_which_eV": {"spin–orbit": -0.02}}, "the_ion's_relaxation_from_the_neutral's_structure_in_ωB97M-V_eV": -0.61, "the_extra_electron's_orbital_in_the_relaxed_anion_in_ωB97M-V": {"percent_on": {"Rh 4d": 72, "Rh 5s": 13}, "rms_radius_Å": 1.4, "without_that_electron_it_is_a": "doublet"}}, "breaking": {"a_threshold_is": "The least energy that an electron has to bring, for two parts at rest in their lowest forms. An ion can appear later than that, since no barrier or rate of breaking is calculated, and attachment happens only at the molecule's resonances, which aren't calculated either. A negative threshold means that the step gives out energy. To break a bond into neutrals or an ion pair, an electron usually has to excite the molecule first, which can take several eV more than the energy given. Only the breaks that are listed were calculated, and another, such as one within a ligand or the loss of H2 or HX, may need less.", "breaks": [{"parts": [{"species": "Rh(PF3)", "name": "(trifluorophosphine)rhodium", "spins": {"Rh(PF3)": "doublet", "Rh(PF3)⁺": "triplet", "Rh(PF3)⁻": "singlet"}, "in_ωB97M-V_eV": {"adiabatic ionisation energy": 7.76, "adiabatic electron affinity": 1.11}}, {"species": "CO", "name": "carbon monoxide", "spins": {"CO": "singlet", "CO⁺": "doublet"}, "in_ωB97M-V_eV": {"adiabatic ionisation energy": 14.21}, "notes": ["No form of CO⁻ was found that holds its electron and lies less than 1 eV above CO, in ωB97X-D3(BJ) and without zero-point energy."]}], "thresholds": [{"bond dissociation energy at 0 K": "Rh(CO)(PF3) → Rh(PF3) + CO", "eV": {"ωB97M-V": 1.21, "PBE0-D3(BJ)": 1.64, "r²SCAN-D4": 1.92, "B2GP-PLYP-D3(BJ)": 1.59, "CCSD(T)": 1.47}, "agreement": "They agree on its sign, and span 0.71 eV (59% of ωB97M-V's).", "of_which_eV": {"zero-point": -0.07, "spin–orbit": -0.07}}, {"dissociative ionisation": "e⁻ + Rh(CO)(PF3) → Rh(PF3)⁺ + CO + 2 e⁻", "eV": {"ωB97M-V": 8.97, "PBE0-D3(BJ)": 9.36, "r²SCAN-D4": 9.69, "B2GP-PLYP-D3(BJ)": 9.53, "CCSD(T)": 9.32}, "agreement": "They agree on its sign, and span 0.72 eV (8% of ωB97M-V's).", "of_which_eV": {"zero-point": -0.06, "spin–orbit": -0.06}, "dissociation_energy_of_Rh(CO)(PF3)⁺_into_these_in_ωB97M-V_eV": 1.41}, {"dissociative ionisation": "e⁻ + Rh(CO)(PF3) → Rh(PF3) + CO⁺ + 2 e⁻", "eV": {"ωB97M-V": 15.43, "PBE0-D3(BJ)": 15.62, "r²SCAN-D4": 15.75, "B2GP-PLYP-D3(BJ)": 15.62, "CCSD(T)": 15.47}, "agreement": "They agree on its sign, and span 0.32 eV (2% of ωB97M-V's).", "of_which_eV": {"zero-point": -0.07, "spin–orbit": -0.07}, "dissociation_energy_of_Rh(CO)(PF3)⁺_into_these_in_ωB97M-V_eV": 7.86}, {"dissociative attachment": "e⁻ + Rh(CO)(PF3) → Rh(PF3)⁻ + CO", "eV": {"ωB97M-V": 0.1, "PBE0-D3(BJ)": 0.36, "r²SCAN-D4": 0.43, "B2GP-PLYP-D3(BJ)": -0.1, "CCSD(T)": -0.08}, "agreement": "They disagree on its sign, and span 0.53 eV (530% of ωB97M-V's).", "of_which_eV": {"zero-point": -0.1, "spin–orbit": 0.01}, "dissociation_energy_of_Rh(CO)(PF3)⁻_into_these_in_ωB97M-V_eV": 2.21}, {"ion pair": "e⁻ + Rh(CO)(PF3) → Rh(PF3)⁻ + CO⁺ + e⁻", "eV": {"ωB97M-V": 14.31, "PBE0-D3(BJ)": 14.34, "r²SCAN-D4": 14.27, "B2GP-PLYP-D3(BJ)": 13.92, "CCSD(T)": 13.92}, "agreement": "They agree on its sign, and span 0.42 eV (3% of ωB97M-V's).", "of_which_eV": {"zero-point": -0.09, "spin–orbit": 0.01}}]}, {"parts": [{"species": "Rh(CO)", "name": "carbonylrhodium", "spins": {"Rh(CO)": "doublet", "Rh(CO)⁺": "triplet", "Rh(CO)⁻": "singlet"}, "in_ωB97M-V_eV": {"adiabatic ionisation energy": 7.68, "adiabatic electron affinity": 0.85}}, {"species": "PF3", "name": "phosphorus trifluoride", "spins": {"PF3": "singlet", "PF3⁺": "doublet", "PF3⁻": "doublet"}, "in_ωB97M-V_eV": {"adiabatic ionisation energy": 11.4, "adiabatic electron affinity": -0.36}}], "thresholds": [{"bond dissociation energy at 0 K": "Rh(CO)(PF3) → Rh(CO) + PF3", "eV": {"ωB97M-V": 1.33, "PBE0-D3(BJ)": 1.62, "r²SCAN-D4": 1.83, "B2GP-PLYP-D3(BJ)": 1.64, "CCSD(T)": 1.57}, "agreement": "They agree on its sign, and span 0.50 eV (38% of ωB97M-V's).", "of_which_eV": {"zero-point": -0.05, "spin–orbit": -0.08}}, {"dissociative ionisation": "e⁻ + Rh(CO)(PF3) → Rh(CO)⁺ + PF3 + 2 e⁻", "eV": {"ωB97M-V": 9.01, "PBE0-D3(BJ)": 9.41, "r²SCAN-D4": 9.78, "B2GP-PLYP-D3(BJ)": 9.61, "CCSD(T)": 9.44}, "agreement": "They agree on its sign, and span 0.77 eV (9% of ωB97M-V's).", "of_which_eV": {"zero-point": -0.05, "spin–orbit": -0.07}, "dissociation_energy_of_Rh(CO)(PF3)⁺_into_these_in_ωB97M-V_eV": 1.45}, {"dissociative ionisation": "e⁻ + Rh(CO)(PF3) → Rh(CO) + PF3⁺ + 2 e⁻", "eV": {"ωB97M-V": 12.73, "PBE0-D3(BJ)": 12.8, "r²SCAN-D4": 12.85, "B2GP-PLYP-D3(BJ)": 12.89, "CCSD(T)": 12.91}, "agreement": "They agree on its sign, and span 0.18 eV (1% of ωB97M-V's).", "of_which_eV": {"zero-point": -0.02, "spin–orbit": -0.08}, "dissociation_energy_of_Rh(CO)(PF3)⁺_into_these_in_ωB97M-V_eV": 5.17}, {"dissociative attachment": "e⁻ + Rh(CO)(PF3) → Rh(CO)⁻ + PF3", "eV": {"ωB97M-V": 0.48, "PBE0-D3(BJ)": 0.44, "r²SCAN-D4": 0.42, "B2GP-PLYP-D3(BJ)": 0.05, "CCSD(T)": 0.11}, "agreement": "They leave its sign open, as one is within 0.05 eV of zero, and span 0.43 eV (90% of ωB97M-V's).", "of_which_eV": {"zero-point": -0.05, "spin–orbit": 0.01}, "dissociation_energy_of_Rh(CO)(PF3)⁻_into_these_in_ωB97M-V_eV": 2.59}, {"dissociative attachment": "e⁻ + Rh(CO)(PF3) → Rh(CO) + PF3⁻", "eV": {"ωB97M-V": 1.69, "PBE0-D3(BJ)": 1.82, "r²SCAN-D4": 2.0, "B2GP-PLYP-D3(BJ)": 1.98, "CCSD(T)": 2.02}, "agreement": "They agree on its sign, and span 0.33 eV (20% of ωB97M-V's).", "of_which_eV": {"zero-point": -0.14, "spin–orbit": -0.08}, "dissociation_energy_of_Rh(CO)(PF3)⁻_into_these_in_ωB97M-V_eV": 3.81}, {"ion pair": "e⁻ + Rh(CO)(PF3) → Rh(CO)⁺ + PF3⁻ + e⁻", "eV": {"ωB97M-V": 9.38, "PBE0-D3(BJ)": 9.62, "r²SCAN-D4": 9.95, "B2GP-PLYP-D3(BJ)": 9.95, "CCSD(T)": 9.88}, "agreement": "They agree on its sign, and span 0.57 eV (6% of ωB97M-V's).", "of_which_eV": {"zero-point": -0.14, "spin–orbit": -0.07}}]}], "notes": ["In ωB97M-V the lowest dissociative ionisation here is e⁻ + Rh(CO)(PF3) → Rh(PF3)⁺ + CO + 2 e⁻, at 8.97 eV. It's the lowest in the other methods too.", "In ωB97M-V the lowest dissociative attachment here is e⁻ + Rh(CO)(PF3) → Rh(PF3)⁻ + CO, at 0.10 eV. Another is lower in r²SCAN-D4."]}, "structures": [{"species": "Rh(CO)(PF3)", "spin": "doublet", "⟨S²⟩_in_ωB97M-V": 0.76, "starts_relaxed": {"by the learned potential": 24, "by DFT": 7}, "in_ωB97X-D3(BJ)": {"parts": [{"part": "Rh", "count": 1, "Hirshfeld_charge_e": 0.13, "Hirshfeld_spin": 0.74}, {"part": "CO", "count": 1, "distances_Å": {"Rh–C": 1.878}, "Hirshfeld_charge_e": -0.09, "Hirshfeld_spin": 0.12}, {"part": "PF3", "count": 1, "distances_Å": {"Rh–P": 2.141}, "Hirshfeld_charge_e": -0.04, "Hirshfeld_spin": 0.13}], "angles_degrees": {"C–Rh–P": [98]}, "zero_point_energy_eV": 0.492, "harmonic_wavenumbers_cm⁻¹": "29 80 151 189 272 307 351 369 436 458 525 872 883 894 2123", "atoms_Å": "Rh 0.000 0.000 0.000; C -1.392 1.137 0.545; O -2.124 1.881 1.003; F 0.959 1.583 2.544; P 1.447 0.539 1.482; F 2.796 1.253 1.108; F 2.047 -0.506 2.491"}}, {"species": "Rh(CO)(PF3)⁺", "spin": "singlet", "spins_relaxed": ["singlet", "triplet"], "electronic_energies_of_other_low_spins_over_this_one_eV": {"triplet": {"ωB97M-V": 0.19, "PBE0-D3(BJ)": 0.31, "r²SCAN-D4": 0.51, "B2GP-PLYP-D3(BJ)": 0.42}}, "starts_relaxed": {"by the learned potential": 28, "by DFT": 11}, "in_ωB97X-D3(BJ)": {"parts": [{"part": "Rh", "count": 1, "Hirshfeld_charge_e": 0.49}, {"part": "CO", "count": 1, "distances_Å": {"Rh–C": 1.841}, "Hirshfeld_charge_e": 0.14}, {"part": "PF3", "count": 1, "distances_Å": {"Rh–P": 2.134}, "Hirshfeld_charge_e": 0.36}], "angles_degrees": {"C–Rh–P": [86]}, "zero_point_energy_eV": 0.539, "harmonic_wavenumbers_cm⁻¹": "30 94 193 198 271 365 374 394 454 519 563 959 1014 1020 2248", "atoms_Å": "Rh 0.000 0.000 0.000; C -0.774 1.668 0.100; O -1.272 2.676 0.145; F 1.282 1.411 2.507; P 1.607 0.827 1.134; F 2.417 1.956 0.498; F 2.669 -0.231 1.446"}}, {"species": "Rh(CO)(PF3)⁻", "spin": "singlet", "spins_relaxed": ["singlet", "triplet"], "starts_relaxed": {"by the learned potential": 24, "by DFT": 8}, "in_ωB97X-D3(BJ)": {"parts": [{"part": "Rh", "count": 1, "Hirshfeld_charge_e": -0.19}, {"part": "CO", "count": 1, "distances_Å": {"Rh–C": 1.841}, "Hirshfeld_charge_e": -0.36}, {"part": "PF3", "count": 1, "distances_Å": {"Rh–P": 2.074}, "Hirshfeld_charge_e": -0.44}], "angles_degrees": {"C–Rh–P": [120]}, "zero_point_energy_eV": 0.47, "harmonic_wavenumbers_cm⁻¹": "18 65 158 202 310 337 353 373 450 528 549 717 738 813 1969", "atoms_Å": "Rh 0.000 0.000 0.000; C -1.484 1.048 0.300; O -2.219 1.850 0.716; F 1.652 1.539 2.145; P 1.729 0.315 1.102; F 3.183 0.790 0.554; F 2.362 -0.681 2.216"}}], "notes_on_the_results": {"doubts": ["ωB97M-V is 0.50 eV from CCSD(T) for e⁻ + Rh(CO)(PF3) → Rh(CO)⁺ + PF3⁻ + e⁻ (and over 0.35 eV for the anion's vertical detachment energy and 4 more thresholds), so the main value is unsure.", "CCSD(T) is unsure, since its triples move it by 0.67 eV for e⁻ + Rh(CO)(PF3) → Rh(PF3)⁺ + CO + 2 e⁻ (and over 0.6 eV for 1 more threshold).", "In ωB97M-V, Rh(CO)(PF3)⁺ at the neutral's structure is a mixture of spins (⟨S²⟩ is 0.27, against 0.00 for a pure singlet), and no energy is corrected for that."]}, "run_times": ["search over shapes, conformers and spins, with the learned potential OrbMol-v2, 3 runs (3 to 7 atoms): 13 to 26 s each on 4 vCPUs (AMD EPYC).", "ωB97X-D3(BJ) relaxations of a neutral species, with its vibrations, and its single points in four functionals and with spin–orbit coupling, and its ions at that structure, its Hartree–Fock orbitals and its dipole in small fields, in PySCF (7 atoms): 1,189 s on 8 vCPUs (AMD EPYC).", "CCSD(T) in a quadruple-zeta basis, in PySCF, 6 runs (7 atoms): 654 to 3,508 s each on 32 vCPUs (AMD EPYC, Intel Xeon).", "search over the ions' shapes, conformers and spins, with the learned potential OrbMol-v2, 4 runs (3 to 7 atoms): 16 to 41 s each on 4 vCPUs (AMD EPYC, Intel Xeon).", "ωB97X-D3(BJ) relaxations of a cation, with its vibrations, and its single points in four functionals and with spin–orbit coupling, in PySCF (7 atoms): 1,238 s on 8 vCPUs (AMD EPYC).", "ωB97X-D3(BJ) relaxations of an anion, with its vibrations, and its single points in four functionals and with spin–orbit coupling, in PySCF (7 atoms): 1,248 s on 8 vCPUs (AMD EPYC).", "ωB97X-D3(BJ) relaxations of a neutral species, with its vibrations, and its single points in four functionals and with spin–orbit coupling, and its ions at that structure, its Hartree–Fock orbitals and its dipole in small fields, in PySCF, 4 runs (2 to 5 atoms): 21 to 1,440 s each on 4 vCPUs (AMD EPYC).", "CCSD(T) in a quadruple-zeta basis, in PySCF, 6 runs (5 atoms): 273 to 1,473 s each on 16 vCPUs (AMD EPYC).", "ωB97X-D3(BJ) relaxations of a cation, with its vibrations, and its single points in four functionals and with spin–orbit coupling, in PySCF, 4 runs (2 to 5 atoms): 26 to 536 s each on 4 vCPUs (AMD EPYC).", "ωB97X-D3(BJ) relaxations of an anion, with its vibrations, and its single points in four functionals and with spin–orbit coupling, in PySCF, 3 runs (3 to 5 atoms): 226 to 955 s each on 4 vCPUs (AMD EPYC).", "CCSD(T) in a quadruple-zeta basis, in PySCF, 2 runs (2 atoms): 7 to 11 s each on 4 vCPUs (AMD EPYC).", "ωB97X-D3(BJ) relaxations of an anion, in PySCF (2 atoms): 14 s on 4 vCPUs (AMD EPYC).", "CCSD(T) in a quadruple-zeta basis, in PySCF, 9 runs (3 to 4 atoms): 57 to 229 s each on 8 vCPUs (AMD EPYC, Intel Xeon).", "a repeat of two charges' ωB97M-V single points, for the orbital between them, in PySCF (7 atoms): 124 s on 8 vCPUs (Intel Xeon)."]}